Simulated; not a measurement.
{"formula": "Sc3Ru2Au", "space_group": "P4/mmm", "property": "relaxed structure and formation energy", "method": {"name": "r²SCAN", "program": "dft", "known_error": "On alloys and other crystals with few anions or none in our tests, it missed measured formation enthalpies by 0.05 eV per atom and volumes by 1.5% on average. Its competing phases and elements may have used any of our builds. Put on one zero, their energies agreed within 0.13 meV per atom in nine of ten, but about one magnetic run in fifty ended in another state."}, "notes": ["A learned potential took the relaxation's first steps, and DFT finished it. No distortion of lower symmetry was looked for, except any that an order of spins or orbitals brings, so the crystal may be unstable against one.", "The values with spin–orbit coupling rest on a further run, with no atom moved. All the others leave it out.", "The hull is built from a list of measured and predicted phases of these elements, in the same method. Most of those were relaxed by a learned potential and then loosely by DFT, which in a few left the potential's cell as it was.", "In our tests the cohesive energies of 22 transition metals missed by 0.4 eV per atom on average, and a compound carries its elements' errors in proportion.", "The states at the Fermi level are averaged over about 0.1 eV.", "A label such as Sc1 counts that element's sites, in the structure's order.", "The formation energy is relative to hcp Sc (ferromagnetic in r²SCAN, unlike the real metal; the moments lower that metal by about 40 meV per Sc atom), hcp Ru and fcc Au.", "Our list of phases has no other structure of this formula, so none was compared."], "values": {"formation_energy_eV_per_atom": -0.749, "energy_above_hull_meV_per_atom": 0, "cohesive_energy_eV_per_atom": 5.43, "band_gap_eV": 0.0, "states_at_fermi_level_per_eV_per_atom": 0.39, "unenhanced_sommerfeld_coefficient_mJ_per_K2_per_mol_of_atoms": 0.92, "density_g_per_cm3": 8.58, "volume_Å3_per_atom": 17.21, "magnetic_order": "none", "formation_energy_with_spin_orbit_eV_per_atom": -0.759, "band_gap_with_spin_orbit_eV": 0.0, "states_at_fermi_level_with_spin_orbit_per_eV_per_atom": 0.39, "dimensions_of_bonding": 3, "is_polar": false, "nearest_neighbours_Å": {"Sc–Ru": 2.73, "Sc–Au": 2.91}, "neighbours": {"Sc1": "8 Ru at 2.82 Å and 6 Sc (2 at 3.06 and 4 at 3.27 Å)", "Sc2": "4 Ru at 2.73 Å, 4 Au at 2.91 Å and 6 Sc (1 at 3.06, 4 at 3.27 and 1 at 3.55 Å)", "Ru": "8 Sc (4 at 2.73 and 4 at 2.82 Å), 5 Ru (1 at 3.23 and 4 at 3.27 Å) and 1 Au at 3.23 Å", "Au": "8 Sc at 2.91 Å, 2 Ru at 3.23 Å and 4 Au at 3.27 Å"}, "lowest_mixture_of_other_formulas": [{"formula": "Sc2RuAu", "space_group": "P4/mmm", "share_of_atoms": 0.5, "formation_energy_eV_per_atom": -0.797, "structure_is_from": "Alexandria"}, {"formula": "Sc6Ru5Au", "space_group": "Immm", "share_of_atoms": 0.5, "formation_energy_eV_per_atom": -0.665, "structure_is_from": "Alexandria"}], "energy_above_that_mixture_meV_per_atom": -18}, "structure": {"cell": {"a": 3.267, "c": 9.676}, "sites": [["Sc", "1a", 0, 0, 0], ["Sc", "2g", 0, 0, 0.3164], ["Ru", "2h", 0.5, 0.5, 0.1667], ["Au", "1d", 0.5, 0.5, 0.5]], "relaxed_in": "r²SCAN", "before_relaxation": {"source": "a calculated one from the Open Quantum Materials Database", "space_group": "P4/mmm", "cell": {"a": 3.272, "c": 9.748}, "sites": [["Sc", "1a", 0, 0, 0], ["Sc", "2g", 0, 0, 0.3161], ["Ru", "2h", 0.5, 0.5, 0.1662], ["Au", "1d", 0.5, 0.5, 0.5]]}}, "notes_on_the_results": {"notes": ["The relaxed crystal is itself among the listed phases, one from OQMD.", "No lower state came from starting with parallel spins."]}, "run_times": {"relaxation_and_ground_state": ["The learned potential PET-MAD, first guess at the structure, which DFT may not use (6 atoms): 15 s on 4 vCPUs (Intel Xeon).", "r²SCAN single point, 5 runs (6 atoms): from 6 s (100 k-points, spin-polarised) to 18 s (864 k-points) on 4 vCPUs (Intel Xeon), summing to 50 s.", "r²SCAN relaxation, 2 runs (6 atoms): 13 s (384 k-points, 5 steps) and 14 s (864 k-points, 4 steps) on 4 vCPUs.", "r²SCAN single point with band energies (6 atoms, 432 k-points, bands at 205 k-points): 16 s on 4 vCPUs (Intel Xeon 6975P-C).", "r²SCAN single point with density of states (6 atoms, 243 k-points, 1,944-point k-mesh for the density of states): 9 s on 4 vCPUs (Intel Xeon 6975P-C).", "r²SCAN+SOC single point with density of states (6 atoms, 243 k-points, 1,944-point k-mesh for the density of states): 2.7 min on 4 vCPUs (AMD EPYC 7R43).", "Together these used 19 vCPU-minutes."]}}